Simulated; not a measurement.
{"formula": "TiPd6Ag", "space_group": "P4/mmm", "property": "electric field gradients and quadrupole couplings", "method": {"name": "r²SCAN", "program": "our DFT code", "known_error": "In our tests on 74 crystals, 83 quadrupole couplings of various elements lay typically 10% from the measured ones, and within 25% four times in five, though small ones can be far off."}, "notes": ["The gradients are for atoms at rest. Vzz is the tensor's principal value of largest size. A coupling is the size of eQVzz/h, for the isotope's tabulated quadrupole moment Q (Stone, IAEA, INDC(NDS)-0833, 2021). A site's number counts its element's sites in the structure's order."], "caution": "Some of these results are doubtful; see the notes after them.", "values": {"sites": {"Ti": {"Vzz_1e21_V_per_m2": -1.36, "asymmetry": 0.0, "Vzz_axis": "along c", "isotope": "49Ti", "quadrupole_coupling_size_MHz": 8.15, "highest_NQR_line_MHz": 1.75}, "Pd1": {"Vzz_1e21_V_per_m2": 7.77, "asymmetry": 0.01, "isotope": "105Pd", "quadrupole_coupling_size_MHz": 124, "highest_NQR_line_MHz": 37.2}, "Pd2": {"Vzz_1e21_V_per_m2": -4.63, "asymmetry": 0.37, "isotope": "105Pd", "quadrupole_coupling_size_MHz": 73.9, "highest_NQR_line_MHz": 21.6}, "Ag": {"Vzz_1e21_V_per_m2": 1.77, "asymmetry": 0.0}}}, "structure": {"cell": {"a": 5.612, "c": 3.841}, "sites": [["Ti", "1a", 0, 0, 0], ["Pd", "2f", 0, 0.5, 0], ["Pd", "4k", 0.2428, 0.2428, 0.5], ["Ag", "1c", 0.5, 0.5, 0]], "relaxed_in": "r²SCAN", "starting_structure": "a guess, made by putting other elements into a known structure and scaling its cell"}, "ground_state": {"method": "r²SCAN", "program": "our DFT code", "energy_above_hull_meV_per_atom": 19, "magnetic_order": "none"}, "notes_on_the_results": {"notes": ["The gradient at Pd1 and Pd2 is what is left of large parts that cancel. In our repeats of gradients over 0.3 × 10²¹ V/m² that passed our other checks, our DFT code's and VASP's sizes differed by over a quarter at 3 of 36 sites of Pd and 12 of 55 of Pt.", "At Pd1, Pd2 and Ag, a coarser mesh of k-points may change the gradient by up to a quarter, or by 0.04 × 10²¹ V/m² where it is small."]}, "run_times": {"this_property": ["Our DFT code, r²SCAN single point with electric field gradients (8 atoms, 3,328 k-points): 24 s on 16 vCPUs (Intel Xeon).", "Our DFT code, r²SCAN single point with electric field gradients (8 atoms, 1,536 k-points): 66 s on 4 vCPUs (Intel Xeon).", "Together these used 11 vCPU-minutes."]}}